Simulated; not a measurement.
{"step": "HCl* → Cl* + H*", "covered_by": "Cl*, 4 in the cell, or 3.2 a nm²", "face": "tetragonal MoSi₂(112)", "about": "Part of a network of reactions for the thermal atomic layer deposition of MoSi2 on itself. The slab was cut from the crystal at rev-vdW-DF2's lattice (a = 3.215, c = 7.867 Å), and is 8.3 Å thick, with its lowest 57% of atoms held and Si outermost. In rev-vdW-DF2 it had the lowest surface energy of 19 endings of 9 low-index faces that aren't polar, each in its smallest cell, at chemical potentials midway between those of the film's equilibria with its two neighbouring solids. In rev-vdW-DF2's tests of this slab with Cl, CO and an adatom, a finer k-mesh than the energies' moved an energy of adsorption by up to 0.02 eV (1.8%), a wider cell (where the site was the same) by 0.03 eV (2.3%), and more held layers by 0.09 eV (7.4%), where the percentages are of those energies' mean size. Its outer atoms shift off their symmetric places, in patterns that lie within 0.02 eV a cell of one another. The film is taken to be this form of the crystal, though it may grow in another, or be amorphous.", "method": "Plane-wave PAW DFT in our DFT code. rev-vdW-DF2 made the structures and vibrations, from starts that learned potentials proposed, and r²SCAN+rVV10, optB88-vdW and RPBE are single points on those structures. optB88-vdW is close kin to rev-vdW-DF2, so their agreement shows little. RPBE has no dispersion, so it binds large fragments too weakly, to the slab and to each other. A star marks what is adsorbed. Energies are electronic, with no zero-point energy unless they say so. PET-MAD ran with D3 dispersion. The slab is Mo24Si60, with its lowest 48 atoms held, in a cell of 1.24 nm² by 25 Å, with a dipole correction. Its k-mesh is 2×2 shifted for structures and 3×3 for energies, which are extrapolated from a Gaussian smearing of 0.2 eV. Each energy had a search for lower electronic states. rev-vdW-DF2's also tested for a magnet, and the other methods have spin only where it found one. In a bond or a structure the slab's atoms are marked (s) and the layer's (l), and z is from the slab's highest atom under the layer alone. Atoms count as bonded within 1.22 times the sum of their covalent radii plus 0.1 Å, and hollows of different stacking aren't told apart. Wavenumbers are with the slab held still, so by the reduced mass the stretch of a bond to one of its atoms is too low, by up to about half where that atom is much the lighter. The layer is held still too, so the stretch of a heavy atom's bond to one of its light atoms can be several times too low. The layer's copies are spectators, and whatever the equation names is added to them. Every structure has that same count, which stay whole on the slab but are arranged anew, and its energy is taken against the layer alone, as its own search arranged it, which needn't be the lowest way. What is added can squeeze the spectators into the rest of a small cell, which can cost more than on a wide face at this coverage. Only a metal atom that is added, bare or in a complex, may bond to spectators, and not if one of its ligands is their like. Any other bond to one counts as another species, and so as another step. Whether such a layer would form, or last at a process's temperature, isn't tested here. Each reactant and product is at its lowest found, in a cell of its own with the whole layer.", "the_layer_alone_in_rev-vdW-DF2": {"copies_by_their_bonds": {"Cl to 1 Si": 4}}, "search": "The learned potential PET-MAD began 18 scans and 40 guesses with the bonds half made, tried tops in 96 further arrangements of the spectators, and refined the lowest. DFT tried 3 of its lowest paths, and a lower one may exist. Moves between sites, of the spectators too, are taken to be faster than the step.", "known_errors": ["Against 15 barriers of small molecules on Ru, Rh, Ir and NiAl, derived from measurements (three are those of functionals that match molecular beams, one of them RPBE), the mean absolute error was 0.41 eV (46% of the mean size) in rev-vdW-DF2, 0.50 (55%) in r²SCAN+rVV10, 0.35 (39%) in optB88-vdW and 0.16 (18%) in RPBE. On average rev-vdW-DF2 put the 7 from the gas 0.56 eV (77%) too low, the 5 splittings on the surface 0.29 eV (31%) too low and the 3 recombinations 0.28 eV (22%) too high. In rev-vdW-DF2, 29 differences between them of over 0.2 eV (0.87 on average) were 58% off, and 86% had the right sign. So rev-vdW-DF2 missed our pass mark (0.2 eV and 25%, with differences under 50% off and 85% right in sign). RPBE met it. Trends between faces are barely tested. No measured case had a halogen, a precursor or a large ligand, or was on Mo or a silicide.", "That check is of clean faces. Among spectators only two values were checked, water's binding among O on Ru and CO's barrier to burning among O on Rh (with 0.44 of a layer, against the measured 0.5), and the mean absolute error was 0.18 eV (20% of the mean size) in rev-vdW-DF2, 0.33 (37%) in r²SCAN+rVV10, 0.18 (21%) in optB88-vdW and 0.27 (30%) in RPBE. These are too few for a pass.", "A lower arrangement may exist. A fragment that is no step's reactant has seldom had such a start.", "Of 161 random states and tops on covered faces, a search twice as long from another seed found one lower by over 0.1 eV for 29 (18%), by 1.12 eV at most, and only a higher one for 25. It found one for 1 of the 2 that had none.", "In 14 random cases with no spin in the narrower cells, VASP's r²SCAN+rVV10 gave the saddles' heights over their two ends within 0.008 eV of this program's on average (1.0% of their mean size), and 0.04 eV at worst."], "outcome": "The top is a saddle that was converged on DFT's forces, with a negative curvature along its mode. DFT relaxations from its two sides gave the structures before and after it. Those could stop at 0.05 eV/Å, so either may be a shelf and no true minimum.", "top_above_the_reactants_eV": {"covered": {"rev-vdW-DF2": 0.38, "r²SCAN+rVV10": 0.37, "optB88-vdW": 0.43, "RPBE": 0.44, "range": "0.07 eV, 17% of their mean size (0.06 eV without RPBE)"}, "clean": {"rev-vdW-DF2": 0.21, "r²SCAN+rVV10": 0.24, "optB88-vdW": 0.25, "RPBE": 0.28}}, "top_above_the_free_molecule_eV": {"covered": {"rev-vdW-DF2": 0.01, "r²SCAN+rVV10": 0.0, "optB88-vdW": 0.03, "RPBE": 0.41, "range": "0.41 eV, 364% of their mean size (0.03 eV without RPBE)", "signs": "too near zero to tell"}, "clean": {"rev-vdW-DF2": -0.06, "r²SCAN+rVV10": -0.05, "optB88-vdW": -0.05, "RPBE": 0.29}}, "top_above_the_products_eV": {"covered": {"rev-vdW-DF2": 1.51, "r²SCAN+rVV10": 1.56, "optB88-vdW": 1.64, "RPBE": 1.58, "range": "0.13 eV, 8% of their mean size (0.13 eV without RPBE)"}, "clean": {"rev-vdW-DF2": 1.96, "r²SCAN+rVV10": 2.19, "optB88-vdW": 2.05, "RPBE": 2.02}}, "reaction_energy_eV": {"covered": {"rev-vdW-DF2": -1.14, "r²SCAN+rVV10": -1.19, "optB88-vdW": -1.21, "RPBE": -1.14, "range": "0.07 eV, 6% of their mean size (0.07 eV without RPBE)", "signs": "agree"}, "clean": {"rev-vdW-DF2": -1.75, "r²SCAN+rVV10": -1.94, "optB88-vdW": -1.8, "RPBE": -1.74}}, "rise_of_the_top_from_the_clean_face_eV": {"rev-vdW-DF2": 0.07, "r²SCAN+rVV10": 0.05, "optB88-vdW": 0.08, "RPBE": 0.12, "range": "0.07 eV, of values near zero (0.03 eV without RPBE)", "signs": "agree"}, "rates": {"about": "By transition-state theory, at kT/h over the highest in free energy of the top and the two sides, with no tunnelling, diffusion or count of equivalent paths. Where two fragments meet, a constant is per site, and is to be multiplied by both coverages. The adsorbate's atoms vibrate harmonically on a rigid slab, with imaginary modes and those under 50 cm⁻¹ raised to that, which understates the entropy of what is loosely bound. They leave out the layer's own vibrations and the entropy of its arrangements.", "°C": [200, 300, 400], "forward": {"rev-vdW-DF2_zero_point_change_to_the_top_eV": -0.11, "rev-vdW-DF2_prefactor_over_the_top_at_300_°C_per_s": "3.1e+12", "log10_rate_constant_per_s": {"rev-vdW-DF2": [9.6, 10.1, 10.5], "r²SCAN+rVV10": [9.7, 10.2, 10.6], "optB88-vdW": [9.0, 9.7, 10.1], "RPBE": [8.9, 9.6, 10.0], "range": [0.8, 0.6, 0.6], "range_without_RPBE": [0.7, 0.5, 0.5]}}, "backward": {"rev-vdW-DF2_zero_point_change_to_the_top_eV": -0.1, "rev-vdW-DF2_prefactor_over_the_top_at_300_°C_per_s": "1.8e+13", "log10_rate_constant_per_s": {"rev-vdW-DF2": [-1.8, 0.9, 2.8], "r²SCAN+rVV10": [-2.3, 0.5, 2.4], "optB88-vdW": [-3.2, -0.3, 1.8], "RPBE": [-2.5, 0.3, 2.3], "range": [1.4, 1.2, 1.0], "range_without_RPBE": [1.4, 1.2, 1.0]}}, "from_the_gas": {"about": "Of an ideal gas that is trapped at every collision, and then either leaves or takes this step, on 15 sites a nm². It assumes a free way to where the path begins, which may be a ready hole in the layer, so the real chance may be orders of magnitude lower.", "collisions_per_site_and_s_at_10_Pa": [13000.0, 12000.0, 11000.0], "log10_chance_per_collision_if_the_way_in_is_free": {"rev-vdW-DF2": [-1.5, -1.5, -1.5], "r²SCAN+rVV10": [-1.5, -1.5, -1.5], "optB88-vdW": [-1.8, -1.7, -1.7], "RPBE": [-5.8, -5.0, -4.5], "range": [4.3, 3.5, 3.0], "range_without_RPBE": [0.3, 0.2, 0.2]}}}, "in_rev-vdW-DF2": {"apart": {"HCl*": "no bond to the slab", "Cl*": "Cl to 1 Si", "H*": "H to 1 Si"}, "along_the_path": {"before": {"eV_against_the_top_on_the_structures_mesh": -0.33, "parting_Cl1–H2_Å": 1.31, "bonded": "no bond to the slab"}, "top": {"eV_against_the_top_on_the_structures_mesh": 0.0, "parting_Cl1–H2_Å": 1.48, "bonded": "Cl to 1 Si"}, "after": {"eV_against_the_top_on_the_structures_mesh": -1.44, "parting_Cl1–H2_Å": 2.6, "bonded": "Cl to 1 Si; H to 1 Mo and 1 Si"}}, "at_the_top": {"bonds_to_the_slab_Å": {"Cl1–Si(s)": [2.49]}, "own_bonds_Å": {"Cl1–H2": 1.48}, "bader_charge_e": -0.19, "bader_charges_e": {"Cl1": -0.39, "H2": 0.2}, "work_function_eV": {"the_layer_alone": 5.52, "with_it": 5.51}, "wavenumbers_cm-1": "723i 39 76 212 447 1077", "to_the_nearest_spectators_Å": ["Cl1–Cl(l) 3.90", "Cl1–Cl(l) 4.58", "Cl1–Cl(l) 4.69"], "structure_Å": "Cl1 0.00 0.00 2.19; H2 0.66 0.63 1.03; Si(s) -0.51 -0.54 -0.19; Cl(l) 2.77 2.74 2.09; Cl(l) -3.69 2.71 2.10; Cl(l) 2.79 -3.76 2.09"}}, "doubts": ["The barrier to getting through the layer from the gas has no estimate here, and may be what limits this step."], "run_times": ["a search for a fragment's layers with the learned potential PET-MAD (102 atoms): 1,778 s on 16 vCPUs (AMD EPYC).", "anneals by molecular dynamics, and relaxations with a learned potential, and not DFT (88 atoms): 95 s on one shared H100.", "relaxations with a learned potential, and not DFT (88 atoms): 1 s on one shared H100.", "rev-vdW-DF2 relaxation of a slab in our DFT code, 3 runs (88 atoms): 63 to 73 s each on 16 vCPUs (AMD EPYC).", "rev-vdW-DF2 single point on a slab in our DFT code, with a search for lower electronic states, 3 runs (88 to 90 atoms): 23 to 313 s each on 16 vCPUs (AMD EPYC, Intel Xeon).", "a search for a fragment's poses with the learned potential PET-MAD (86 atoms): 168 s on 16 vCPUs (AMD EPYC).", "a search for a step's saddles with the learned potential PET-MAD, 2 runs (86 to 90 atoms): 1,138 to 3,305 s each on 16 vCPUs (AMD EPYC, Intel Xeon).", "a search for a fragment's poses among spectators with the learned potential PET-MAD (90 atoms): 233 s on 16 vCPUs (AMD EPYC).", "rev-vdW-DF2 search for a saddle and its ends in our DFT code, with the learned potential PET-MAD choosing the steps (90 atoms): 2,975 s on 16 vCPUs (Intel Xeon).", "r²SCAN+rVV10 single point on a slab in our DFT code, with a search for lower electronic states, 2 runs (88 to 90 atoms): 82 to 110 s each on 16 vCPUs (AMD EPYC).", "optB88-vdW single point on a slab in our DFT code, with a search for lower electronic states, 2 runs (88 to 90 atoms): 28 to 51 s each on 16 vCPUs (AMD EPYC, Intel Xeon).", "RPBE single point on a slab in our DFT code, with a search for lower electronic states, 2 runs (88 to 90 atoms): 28 to 125 s each on 16 vCPUs (AMD EPYC, Intel Xeon).", "rev-vdW-DF2 force constants of an adsorbate by finite differences in our DFT code (90 atoms): 207 s on 16 vCPUs (Intel Xeon)."]}